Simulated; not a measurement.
{"formula": "Ta", "space_group": "Im-3m", "property": "the elastic constants, and the bulk, shear and Young's moduli", "method": {"name": "small strains, starting from the crystal as relaxed in BLYP", "program": "our DFT code", "run_in": "BLYP", "as_run": ["Our DFT code strained the relaxed crystal, in BLYP."], "in_general": "The cell is strained slightly along each independent direction, its atoms are relaxed, and the elastic constants are read from the stresses, in the ground state's own method and magnetic order. The moduli are Hill's means for a dense polycrystal at 0 K. They say how a perfect crystal gives at first, and nothing of when it yields or breaks. Our DFT code, VASP or ABINIT gives the forces and stresses, and our own scripts fit the constants to them. Outside our DFT code they also relax the atoms, and they correct VASP's stress for its cutoff."}, "notes": ["Our DFT code strained the relaxed crystal, in BLYP."], "structure": {"cell": {"a": 3.353}, "sites": [["Ta", "2a", 0, 0, 0]], "relaxed_in": "BLYP", "starting_structure": "a measured one from the Crystallography Open Database"}, "values": {"bulk_modulus_in_GPa": 183, "shear_modulus_in_GPa": 50, "Young's_modulus_in_GPa": 138}, "notes_on_the_results": {"notes": ["Elastic constants in GPa (atoms relaxed under strains of about 2%): C₁₁ = 242, C₁₂ = 153, C₄₄ = 54.4.", "A polycrystal, by Hill's mean: bulk modulus 183 GPa, shear modulus 50.3 GPa, Young's modulus 138 GPa, Poisson's ratio 0.37."]}, "run_times": {"this_calculation": ["Our DFT code, BLYP relaxation in a fixed cell for the elastic constants, 2 runs (1 atom, 28×28×28 k-mesh, 1 step): 9 s each on 4 vCPUs (AMD EPYC)."]}}